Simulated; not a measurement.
{"formula": "Sc5Rh4Au", "space_group": "P4/mmm", "property": "plasma frequency and Fermi velocity", "method": {"name": "r²SCAN", "program": "The DFT code and BoltzTraP2 26.3.1", "known_error": "In our tests on 28 metals, its plasma frequencies missed the measured ones by 13% in the median and were mostly too high, most of all in the magnets Fe and FeSn, at 1.7 and 2.6 times the measured."}, "notes": ["BoltzTraP2 interpolated the bands from 816 irreducible k-points. The sums over the Fermi surface are at 300 K, without spin–orbit coupling. The plasma frequency is Drude's, unscreened. All electrons are taken to have one mean free path λ, which isn't calculated. Correlations that make electrons heavier are left out."], "values": {"plasma_frequency_eV": 4.36, "rms_fermi_velocity_1e5_m_per_s": 5.89, "resistivity_times_mean_free_path_1e-16_ohm_m2": 16.9, "lowest_plasma_frequency_eV": 3.92, "highest_plasma_frequency_eV": 5.11, "resistivity_times_mean_free_path_along_best_axis_1e-16_ohm_m2": 13.2, "resistivity_times_mean_free_path_along_worst_axis_1e-16_ohm_m2": 19.6}, "structure": {"cell": {"a": 3.199, "c": 16.74}, "sites": [["Sc", "1a", 0, 0, 0], ["Sc", "2g", 0, 0, 0.1937], ["Sc", "2g", 0, 0, 0.3885], ["Rh", "2h", 0.5, 0.5, 0.0969], ["Rh", "2h", 0.5, 0.5, 0.2921], ["Au", "1d", 0.5, 0.5, 0.5]], "relaxed_in": "r²SCAN", "starting_structure": "a calculated one from the Alexandria database"}, "ground_state": {"method": "r²SCAN", "program": "dft", "energy_above_hull_meV_per_atom": 11, "magnetic_order": "none"}, "notes_on_the_results": {"notes": ["The plasma frequency is 3.92 eV in the ab plane and 5.11 along c, with a root mean square of 4.36. On their own k-mesh, these sums have 0.36 states per eV and atom at the Fermi level.", "The resistivity times λ is 19.6 × 10⁻¹⁶ Ω m² in the ab plane and 13.2 along c, with a harmonic mean of 16.9."]}, "run_times": {"this_property": ["r²SCAN single point with band energies (10 atoms, 288 k-points, bands at 57 k-points): 20 s on 4 vCPUs (AMD EPYC).", "r²SCAN single point with band energies, 6 runs (10 atoms, 288 k-points): from 10 s (bands at 144 k-points) to 24 s (bands at 816 k-points) on 16 vCPUs (AMD EPYC), summing to 1.8 min.", "BoltzTraP2, band interpolation and Boltzmann transport, 4 runs (10 atoms, 10 bands): from 14 s (57 irreducible k-points) to 23 s (816 irreducible k-points) on 4 vCPUs (AMD EPYC), summing to 68 s.", "Together these used 34 vCPU-minutes."]}}